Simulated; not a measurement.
{"formula": "Mn3In2Cl8", "space_group": "C2/m", "property": "electric field gradients and quadrupole couplings", "method": {"name": "r²SCAN+U+rVV10 (U = 1.7 eV on Mn)", "program": "dft", "known_error": "In our tests on 74 crystals, none a known magnet or with a U, 83 quadrupole couplings lay typically 10% from the measured ones, but small ones can be far off, and in four salts with nearly degenerate d orbitals Fe's Mössbauer splittings were mostly 1.6 to 3 times too large."}, "notes": ["The gradients are for atoms at rest. Vzz is the tensor's principal value of largest size. A coupling is the size of eQVzz/h, for the isotope's tabulated quadrupole moment Q (Stone, IAEA, INDC(NDS)-0833, 2021). A site's number counts its element's sites in the structure's order.", "Spin–orbit coupling is left out, which can move the gradients at and beside In. In our tests it moved some heavy elements' by next to nothing, and Bi's in Bi₂Se₃ by over half.", "The gradients are those of the magnetic state, whose order, uneven filling of the orbitals or slight distortion can give a site a gradient or an asymmetry that the structure's symmetry forbids. Where it makes a site's atoms differ, the largest is given. An NQR line leaves out the hyperfine field of that order, which would split it.", "The remaining notes are on the crystal's structure and ground state.", "In our tests on five chlorides and bromides, the gap in r²SCAN with a U was up to 1.5 eV too narrow.", "r²SCAN+U+rVV10 can choose the wrong magnetic order, or give one to a crystal that really has none."], "structure": {"cell": {"a": 15.397, "b": 7.456, "c": 6.481, "beta": 107.14}, "sites": [["Mn", "2a", 0, 0, 0], ["Mn", "4h", 0, 0.2587, 0.5], ["In", "4i", 0.2745, 0, 0.8404], ["Cl", "4i", 0.0953, 0, 0.3982], ["Cl", "4i", 0.3955, 0, 0.5558], ["Cl", "8j", 0.0935, 0.2376, 0.8908]], "relaxed_in": "r²SCAN+U+rVV10 (U = 1.7 eV on Mn)", "starting_structure": "a calculated one from the Alexandria database"}, "values": {"sites": {"Mn1": {"Vzz_1e21_V_per_m2": 1.78, "asymmetry": 0.16, "isotope": "55Mn", "quadrupole_coupling_size_MHz": 14.2, "highest_NQR_line_MHz": 4.23}, "Mn2": {"Vzz_1e21_V_per_m2": -0.97, "asymmetry": 0.7, "isotope": "55Mn", "quadrupole_coupling_size_MHz": 7.74, "highest_NQR_line_MHz": 2.15}, "In": {"Vzz_1e21_V_per_m2": -3.63, "asymmetry": 0.17, "isotope": "115In", "quadrupole_coupling_size_MHz": 67.8, "highest_NQR_line_MHz": 11.3}, "Cl1": {"Vzz_1e21_V_per_m2": -1.31, "asymmetry": 0.31, "Vzz_axis": "along a", "isotope": "35Cl", "quadrupole_coupling_size_MHz": 2.59, "highest_NQR_line_MHz": 1.31}, "Cl2": {"Vzz_1e21_V_per_m2": -7.56, "asymmetry": 0.24, "Vzz_axis": "at 86° to its shortest bond (to Mn)", "isotope": "35Cl", "quadrupole_coupling_size_MHz": 14.9, "highest_NQR_line_MHz": 7.54}, "Cl3": {"Vzz_1e21_V_per_m2": -6.78, "asymmetry": 0.24, "Vzz_axis": "at 89° to its shortest bond (to Mn)", "isotope": "35Cl", "quadrupole_coupling_size_MHz": 13.4, "highest_NQR_line_MHz": 6.76}}}, "ground_state": {"method": "r²SCAN+U+rVV10", "program": "dft", "energy_above_hull_meV_per_atom": 38, "magnetic_order": "antiferromagnetic"}, "notes_on_the_results": {"notes": ["By Löwdin's projections, Cl1's p orbital along the axis of Vzz holds 1.88 electrons, and the two across it 1.87 each on average; Cl2's p orbital along the axis of Vzz holds 1.94 electrons, and the two across it 1.83 each on average; Cl3's p orbital along the axis of Vzz holds 1.92 electrons, and the two across it 1.83 each on average. These counts move charge from anions to cations, so they compare only between sites with like neighbours, and to about 0.03 electron. In our tests an imbalance of under 0.2 electron followed the gradient poorly."]}, "run_times": {"this_property": ["r²SCAN+U+rVV10 single point with electric field gradients (26 atoms, 64 k-points, spin-polarised): 71 s on 16 vCPUs (Intel Xeon).", "r²SCAN+U+rVV10 single point (26 atoms, 64 k-points, spin-polarised): 1.7 min on 16 vCPUs (Intel Xeon).", "Together these used 47 vCPU-minutes."]}}